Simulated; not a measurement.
{"step": "Al(N(CH3)2)* → Al* + N(CH3)2*", "face": "D0₂₃-ZrAl₃(110)", "about": "Part of a network of reactions for the thermal atomic layer deposition of ZrAl3 on itself. The slab was cut from the crystal at rev-vdW-DF2's lattice (a = 4.007, c = 17.296 Å), and is 8.6 Å thick, with its lowest 57% of atoms held and Al outermost. In rev-vdW-DF2 it had the lowest surface energy of 26 endings of 5 low-index faces that aren't polar, each in its smallest cell, at chemical potentials midway between those of the film's equilibria with its two neighbouring solids. In rev-vdW-DF2's tests of this slab with Cl, CO and an adatom, a finer k-mesh than the energies' moved an energy of adsorption by up to 0.03 eV (1.9%), a wider cell (where the site was the same) by 0.01 eV (0.7%), and more held layers by 0.05 eV (3.6%), where the percentages are of those energies' mean size. The film is taken to be this form of the crystal, though it may grow in another, or be amorphous.", "method": "Plane-wave PAW DFT in our DFT code. rev-vdW-DF2 made the structures and vibrations, from starts that learned potentials proposed, and r²SCAN+rVV10, optB88-vdW and RPBE are single points on those structures. optB88-vdW is close kin to rev-vdW-DF2, so their agreement shows little, and RPBE has no dispersion, so it binds large fragments too weakly. A star marks what is adsorbed. Each fragment is alone in its cell on a clean face, where a film that grows is crowded and rough. Energies are electronic, with no zero-point energy unless they say so. The slab is Al66Zr18, with its lowest 48 atoms held, in a cell of 1.47 nm² by 25 Å, with a dipole correction. Its k-mesh is 2×2 shifted for structures and 3×3 shifted for energies, which are extrapolated from a Gaussian smearing of 0.2 eV. Each energy had a search for lower electronic states. rev-vdW-DF2's also tested for a magnet, and the other methods have spin only where it found one. Wavenumbers are with the slab held still, so by the reduced mass the stretch of a bond to one of its atoms is too low, by up to about half where that atom is much the lighter. Reactants and products are each at their lowest found, and apart, from runs that aren't among those timed here. Atoms count as bonded within 1.22 times the sum of their covalent radii plus 0.1 Å, and hollows of different stacking aren't told apart.", "search": "The learned potential PET-MAD began 18 scans and 40 guesses with the bonds half made, and refined the lowest, which it also tried at 24 other places. Another learned potential climbed from 32 copies of the lowest tops. DFT tried 3 of the lowest paths, and a lower one may exist. Moves between sites and conformers are taken to be faster than the step. One calculator jumped between all these structures, which is the likely cause of any warning on its trajectory's energy.", "known_errors": ["Against 15 barriers of small molecules on Ru, Rh, Ir and NiAl, derived from measurements (three are those of functionals that match molecular beams, one of them RPBE), the mean absolute error was 0.41 eV (46% of the mean size) in rev-vdW-DF2, 0.50 (55%) in r²SCAN+rVV10, 0.35 (39%) in optB88-vdW and 0.16 (18%) in RPBE. On average rev-vdW-DF2 put the 7 from the gas 0.56 eV (77%) too low, the 5 splittings on the surface 0.29 eV (31%) too low and the 3 recombinations 0.28 eV (22%) too high. In rev-vdW-DF2, 29 differences between them of over 0.2 eV (0.87 on average) were 58% off, and 86% had the right sign. So rev-vdW-DF2 missed our pass mark (0.2 eV and 25%, with differences under 50% off and 85% right in sign). RPBE met it. Trends between faces are barely tested. No measured case had a halogen, a precursor or a large ligand, or was on Mo or a silicide.", "In all 26 whole reactions that were checked against tabulated enthalpies (of metal halides, carbonyls and RuO₄), all four methods put the way from the gaseous precursor to the film too far uphill, by a mean 1.6 to 1.9 eV a molecule (47% to 57% of the mean size). Their spread doesn't show this error, and how it's shared among the steps is unknown.", "A random 162 steps were searched again on PET-MAD alone, about three times as hard and from another seed. In rev-vdW-DF2 its top was over 0.1 eV lower (about 14% of a typical barrier) in 24, and that much higher in 11. Only 10 of the lower ones were converged saddles that lead to the products, and those were at most 0.5 eV lower.", "As a test of the program alone, VASP made r²SCAN+rVV10 single points on the same structures for 1099 steps of smaller fragments without spin. Its barriers differed from our DFT code's by a mean 0.004 eV (0.6% of their mean size), and by at most 0.03."], "outcome": "The top is a saddle that was converged on DFT's forces, with a negative curvature along its mode. DFT relaxations from its two sides gave the structures before and after it. Those could stop at 0.05 eV/Å, so either may be a shelf and no true minimum.", "top_above_the_reactants_eV": {"rev-vdW-DF2": 0.61, "r²SCAN+rVV10": 0.76, "optB88-vdW": 0.59, "RPBE": 0.48, "range": "0.28 eV, 46% of their mean size (0.17 eV without RPBE)"}, "reaction_energy_eV": {"rev-vdW-DF2": -0.59, "r²SCAN+rVV10": -0.6, "optB88-vdW": -0.57, "RPBE": -0.58, "range": "0.03 eV, 5% of their mean size (0.03 eV without RPBE)", "signs": "agree"}, "rates": {"about": "By transition-state theory, at kT/h over the highest in free energy of the top and the two sides, with no tunnelling, diffusion or count of equivalent paths. Where two fragments meet, a constant is per site, and is to be multiplied by both coverages. The adsorbate's atoms vibrate harmonically on a rigid slab, with imaginary modes and those under 50 cm⁻¹ raised to that, which understates the entropy of what is loosely bound.", "°C": [200, 300, 400], "forward": {"rev-vdW-DF2_zero_point_change_to_the_top_eV": -0.06, "rev-vdW-DF2_prefactor_over_the_top_at_300_°C_per_s": "5.4e+13", "log10_rate_constant_per_s": {"rev-vdW-DF2": [7.8, 8.9, 9.6], "r²SCAN+rVV10": [6.2, 7.6, 8.6], "optB88-vdW": [8.0, 9.1, 9.8], "RPBE": [9.1, 10.0, 10.6], "range": [2.9, 2.4, 2.0], "range_without_RPBE": [1.8, 1.5, 1.2]}}, "backward": {"rev-vdW-DF2_zero_point_change_to_the_top_eV": -0.05, "rev-vdW-DF2_prefactor_over_the_top_at_300_°C_per_s": "4.1e+13", "log10_rate_constant_per_s": {"rev-vdW-DF2": [1.2, 3.4, 5.0], "r²SCAN+rVV10": [-0.4, 2.1, 3.9], "optB88-vdW": [1.7, 3.8, 5.3], "RPBE": [2.8, 4.7, 6.1], "range": [3.2, 2.6, 2.2], "range_without_RPBE": [2.1, 1.7, 1.4]}}}, "in_rev-vdW-DF2": {"apart": {"Al(N(CH3)2)*": "Al to 5 Al; N to 1 Al", "Al*": "Al to 5 Al", "N(CH3)2*": "N to 2 Al"}, "along_the_path": {"before": {"eV_against_the_top_on_the_structures_mesh": -0.43, "parting_Al1–N6_Å": 2.02, "bonded": "Al to 5 Al; N to 1 Al"}, "top": {"eV_against_the_top_on_the_structures_mesh": 0.0, "parting_Al1–N6_Å": 3.12, "bonded": "Al to 5 Al; N to 1 Al"}, "after": {"eV_against_the_top_on_the_structures_mesh": -0.02, "parting_Al1–N6_Å": 3.52, "bonded": "Al to 5 Al; N to 1 Al"}}, "at_the_top": {"bonds_to_the_slab_Å": {"Al1–Al(s)": [2.65, 2.72, 2.83, 2.91, 2.94], "N6–Al(s)": [1.85]}, "own_bonds_Å": {"C2–N6": 1.45, "N6–C7": 1.45}, "bader_charge_e": -0.68, "bader_charges_e": {"Al1": 0.09, "C2": 0.34, "N6": -1.37, "C7": 0.34}, "work_function_eV": {"clean": 4.21, "with_it": 4.14}, "largest_move_of_a_slab_atom_Å": 0.37, "wavenumbers_cm-1": "73i 47 74 84 107 185 197 210 233 261 274 492 941 1042 1062 1105 1151 1226 1384 1405 1411 1420 1434 1453 2845 2849 2873 2882 2945 2957", "structure_Å": "Al1 0.00 0.00 1.15; C2 3.21 0.75 2.99; H3 2.41 0.91 3.74; H4 4.17 0.63 3.55; H5 3.28 1.67 2.38; N6 2.93 -0.40 2.16; C7 2.85 -1.62 2.93; H8 3.80 -1.83 3.46; H9 2.63 -2.49 2.28; H10 2.05 -1.57 3.70; Al(s) 0.17 0.08 -1.49; Al(s) 0.65 -2.39 0.03; Al(s) 2.77 -0.36 0.31; Al(s) -0.37 2.59 -0.20; Al(s) -2.38 0.61 -0.25"}}, "run_times": ["a search for a fragment's poses with the learned potential PET-MAD (94 atoms): 594 s on 16 vCPUs (AMD EPYC).", "a search for a step's saddles with the learned potential PET-MAD (94 atoms): 1,087 s on 16 vCPUs (AMD EPYC).", "rev-vdW-DF2 search for a saddle and its ends in our DFT code, with the learned potential PET-MAD choosing the steps, 2 runs (94 atoms): 285 to 467 s each on 16 vCPUs (AMD EPYC).", "rev-vdW-DF2 relaxation of a slab in our DFT code (84 atoms): 34 s on 16 vCPUs (Intel Xeon).", "rev-vdW-DF2 single point on a slab in our DFT code, with a search for lower electronic states, 3 runs (84 to 94 atoms): 63 to 335 s each on 16 vCPUs (AMD EPYC, Intel Xeon).", "r²SCAN+rVV10 single point on a slab in our DFT code, with a search for lower electronic states, 2 runs (84 to 94 atoms): 99 to 246 s each on 16 vCPUs (AMD EPYC, Intel Xeon).", "optB88-vdW single point on a slab in our DFT code, with a search for lower electronic states, 2 runs (84 to 94 atoms): 56 to 136 s each on 16 vCPUs (AMD EPYC, Intel Xeon).", "RPBE single point on a slab in our DFT code, with a search for lower electronic states, 2 runs (84 to 94 atoms): 31 s each on 16 vCPUs (AMD EPYC).", "searches for saddles and their ends with a learned potential, and not DFT (94 atoms): 50 s on one shared H100.", "rev-vdW-DF2 force constants of an adsorbate by finite differences in our DFT code, 2 runs (94 atoms): 394 to 754 s each on 16 vCPUs (AMD EPYC)."]}